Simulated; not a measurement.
{"formula": "LaYO3", "space_group": "Pnma", "property": "doping limits", "method": {"name": "r²SCAN supercells of the charged native defects, at one k-point, corrected for their size, and set against HSE06's band edges, with the energies of some that come near setting a limit from a larger supercell of 200 atoms", "program": "VASP 6.6.1, with our DFT code for the band edges and the permittivity, and pydefect 0.10.1 for the correction", "known_error": "Where two crystals' limits differed by 0.75 eV or more, the one with the lower value had reached the higher measured carrier density in 26 of 26 p-type pairs, mostly against three oxides, and 36 of 47 n-type ones, and in wide gaps the limits can be too hopeful by 0.7 eV or more."}, "notes": ["The limits are from vacancies of La, Y and O; interstitial La, Y and O; the antisites O on La, O on Y, La on O and Y on O. Net charges are in brackets, with any spin. With its electrons paired, each is taken at its usual charges, or, if it has none, at growing charges of both signs, up to one that is too great for it, and beyond 4 only as far as its ions' full charges lead. Unpaired electrons are tried where one of those states has a level for them. A listed state needn't be the defect's stable one anywhere in the gap, and at a high charge may include carriers that the host traps beside it. The supercell has 80 atoms, and its images lie 11.8 Å apart. There, at one mean-value k-point, away from Γ, VASP relaxed 100 defect structures with PBEsol, and then, with r²SCAN, each defect's best at each charge that it held. A relaxation stops, often at its first step in the second functional, once it is predicted to gain under 4 meV more in the first or 8 meV in the second, and that gain is counted. One that runs out of steps may have up to 50 meV left. The size correction (after Kumagai and Oba) uses a static permittivity of 29 to 58 by axis.", "A limit is the Fermi level at which the first of these native defects costs nothing, and says nothing of whether a dopant dissolves or is shallow.", "The remaining notes are on the crystal's structure and ground state.", "The gap in r²SCAN is typically 20 to 30% too narrow, by our tests."], "caution": "Some of these results are doubtful; see the notes after them.", "values": {"host_band_gap_eV": 6.31, "p_type_limit_above_valence_band_eV": null, "n_type_limit_below_conduction_band_eV": 0.98, "growth_for_these_limits": "the best for each doping"}, "structure": {"cell": {"a": 6.089, "b": 8.526, "c": 5.884}, "sites": [["La", "4c", 0.049, 0.25, 0.4843], ["Y", "4a", 0, 0, 0], ["O", "4c", 0.4405, 0.25, 0.6296], ["O", "8d", 0.1937, 0.569, 0.692]], "relaxed_in": "r²SCAN", "starting_structure": "a calculated one from the Materials Project"}, "ground_state": {"method": "r²SCAN", "program": "our DFT code", "energy_above_hull_meV_per_atom": 16, "magnetic_order": "none"}, "notes_on_the_results": {"notes": ["Aligned by the mean electrostatic potential, HSE06's valence-band top lies 0.73 eV below r²SCAN's, and its conduction-band bottom 0.56 eV above r²SCAN's, whose gap is 5.02 eV with the supercell's settings. The chemical potentials are bounded by the crystal's competing phases, calculated in our DFT code with r²SCAN at 0 K, and by O₂ at 1000 K and 1 bar, with free energies from CODATA and the NIST-JANAF tables. Any lower form of its own formula is ignored. These energies put the crystal 16 meV per atom above its competing phases of other formulas, which is within the functional's error, so it is taken as level with them, which narrows the chemical potentials' range or fixes them.", "With r²SCAN, VASP also relaxed the defects that come within 0.2 eV of setting the n-type limit in a larger supercell, of 200 atoms whose images lie 15.8 Å apart, and corrected them likewise. That changed their energies by −0.14 eV for the La vacancy (3−) and +0.08 eV for interstitial O (2−). The results include those changes, while the structures and the other defects' energies are the first cell's. The first cell alone gave an n-type limit of 0.93 eV. In our tests, doubling the cell once more moved such defects' pinning levels by 0.03 eV on average, either way, and by 0.16 at most.", "p-type limit: not settled, since the whole cell rearranged around one form of La on O (5+), which might pin first. The structures that did settle put it at 0.88 eV or more, counted from the valence-band top into the gap. With the Fermi level at that value, the O vacancy (2+) costs nothing. This is with chemical potentials, counted from the elements at 0 K, of −7.56 eV for La, −8.03 eV for Y and −1.10 eV for O, in equilibrium with O₂ gas at 1000 K and 1 bar, solid La₂O₃ from the Materials Project and solid Y₂O₃ from the Materials Project.", "In that growth, with the Fermi level at the valence-band top, the formation energies, in the order in which the donors would pin it, are −1.75 eV for the O vacancy (2+), −1.25 eV for Y on O (5+), −1.17 eV for La on O (5+), −0.34 eV for interstitial Y (3+), 0.50 eV for interstitial La (3+), 1.43 eV for Y on O (4+, spin 1/2), 1.86 eV for La on O (4+, spin 1/2), 1.49 eV for the O vacancy (+, spin 1/2), 5.08 eV for Y on O (3+), 5.72 eV for La on O (3+), 4.07 eV for interstitial Y (2+, spin 1/2), 4.96 eV for interstitial La (2+, spin 1/2), 9.59 eV for Y on O (2+, spin 1/2), 10.13 eV for La on O (2+, spin 1/2), 5.51 eV for O on Y (+, spin 1), 6.15 eV for O on La (+), 14.36 eV for Y on O (+, spin 1) and 14.70 eV for La on O (+). For a lower form of Y on O (3+) and a lower form of Y on O (5+) there is only a rough estimate from PBEsol, by which each would pin the Fermi level later. Around the O vacancy (2+), its 2 nearest Y (at first 2.25 Å away) move about 0.25 Å outwards, and its nearest La (at first 2.38 Å away) moves about 0.25 Å outwards.", "n-type limit: 0.98 eV, counted from the conduction-band bottom into the gap. With the Fermi level there, the La vacancy (3−) costs nothing. This is with chemical potentials, counted from the elements at 0 K, of 0.00 eV for La, −0.47 eV for Y and −6.14 eV for O, in equilibrium with elemental La, solid La₂O₃ from the Materials Project and solid Y₂O₃ from the Materials Project.", "In that growth, with the Fermi level at the conduction-band bottom, the formation energies, in the order in which the acceptors would pin it, are −2.94 eV for the La vacancy (3−), −1.61 eV for interstitial O (2−), −3.46 eV for O on La (5−), −1.83 eV for the Y vacancy (3−), −2.64 eV for O on Y (5−), 0.16 eV for O on La (4−, spin 1/2), 1.01 eV for O on Y (4−, spin 1/2), 2.05 eV for La on O (4−, spin 1/2), 2.36 eV for Y on O (4−, spin 1/2), 2.78 eV for La on O (3−), 3.19 eV for Y on O (3−, spin 1), 2.25 eV for the La vacancy (2−, spin 1/2), 3.48 eV for O on La (3−), 4.50 eV for O on Y (3−), 3.85 eV for La on O (2−, spin 1/2), 4.09 eV for Y on O (2−, spin 1/2), 4.22 eV for the Y vacancy (2−, spin 1/2), 2.59 eV for interstitial O (−, spin 1/2), 8.36 eV for O on La (2−, spin 1/2), 9.34 eV for O on Y (2−, spin 1/2), 5.03 eV for La on O (−), 5.10 eV for Y on O (−), 12.62 eV for O on La (−) and 14.07 eV for O on Y (−). Around the La vacancy (3−), its 6 nearest O (at first 2.37 to 2.79 Å away) move by 0.2 to 0.7 Å outwards.", "HSE06 often falls short in a gap this wide. DD-RSH-CAM, a hybrid whose exact exchange follows the crystal's screening in r²SCAN, puts the band edges 7.6 eV apart, by our DFT code and without spin–orbit coupling. In oxides that is often 0.5 eV or more too wide. With its edges in place of HSE06's, the same defects would give an n-type limit of 1.50 eV. In our tests on four oxides and nitrides, published n-type limits lay within about 0.2 eV of DD-RSH-CAM's, and three p-type ones between the two hybrids'.", "O on La (3+), O on La (2+), O on Y (3+) and O on Y (2+) are left out, since each doesn't hold that charge here, and takes electrons from the valence band or from distant atoms. Whether a defect holds a charge was tested only in PBEsol or r²SCAN, so a state that is left out might be held with the Fermi level between r²SCAN's band edge and HSE06's. One of the runs for each of O on La (2−, spin 1/2) and O on Y (5−) gave no usable energy, so a cheaper form may have been missed. A hole or an electron in a wide orbital that is made of a band's own states is taken to move with that band's edge from r²SCAN to HSE06. The formation energies above include that change, which is 1.47 eV for O on La (+) and 0.73 eV for the Y vacancy (2−, spin 1/2)."]}, "run_times": {"this_property": ["Our DFT code, r²SCAN single point (20 atoms, 36 k-points): 6 s on 4 vCPUs (AMD EPYC 9R45).", "Our DFT code, HSE06 single point with band energies (20 atoms, 24 k-points, bands at 8 k-points): 1.9 min on 16 vCPUs (AMD EPYC).", "Our DFT code, r²SCAN single point with band energies (20 atoms, 64 k-points, bands at 4 k-points): 11 s on 4 vCPUs (AMD EPYC).", "Our DFT code, r²SCAN DFPT Γ-point phonons, permittivity and Born charges with their ground state (20 atoms, 36 k-points, further k-points of its own for the field's response): 5 s on one H100 GPU.", "pydefect, finite-size charge corrections, 149 runs: 2 to 4 s each on 4 vCPUs (AMD EPYC), summing to 6.9 min.", "Our DFT code, r²SCAN DFPT permittivity and Born charges with their ground state (20 atoms, 36 k-points, further k-points of its own for the field's response): 12 s on 16 vCPUs (AMD EPYC).", "Our DFT code, RPA@r²SCAN dielectric matrix at one q-point with its ground state (20 atoms, 2 k-points, 1,274 empty bands, 150 eV screening cutoff): 46 s on 16 vCPUs (Intel Xeon).", "Our DFT code, DD-RSH-CAM single point (20 atoms, 24 k-points): 41 s on 16 vCPUs (AMD EPYC).", "Our DFT code, DD-RSH-CAM's screened stand-in single point with band energies (20 atoms, 24 k-points, bands at 8 k-points): 3.5 min on 16 vCPUs (Intel Xeon).", "Its runs, timed or not, include those on the perfect crystal, and any on an element, but not those behind its hull of competing phases."]}}